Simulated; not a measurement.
{"formula": "BaMgTiF7", "space_group": "P2_1/c", "property": "band gap and magnetic moments under pressure", "method": {"name": "r²SCAN+U (U = 1.4 eV on Ti), from cells of slightly less and more volume with the shape and atoms relaxed, at 0 K", "program": "dft", "known_error": "In our tests of r²SCAN on nine mostly stiff crystals without moments, the gap's dE/d ln V was on average 1.0 eV from the measured one and its dE/dP 7 meV per GPa, though a soft crystal's error per GPa can be many times that, and those tests say nothing of a magnet's slopes."}, "notes": ["The remaining notes are on the crystal's structure and ground state.", "In our tests on five chlorides and bromides, the gap in r²SCAN with a U was up to 1.5 eV too narrow. We have tested no fluoride, whose gap may be several eV too narrow.", "r²SCAN+U can choose the wrong magnetic order, or give one to a crystal that really has none.", "A U can give moments to a compound with one d electron that really has none, as it does the metal SrVO₃, and VO₂, whose ions really pair."], "caution": "Some of these results are doubtful; see the notes after them.", "structure": {"cell": {"a": 5.631, "b": 9.882, "c": 9.553, "beta": 92.73}, "sites": [["Ba", "4e", 0.2325, 0.1817, 0.0006], ["Mg", "4e", 0.1916, 0.6057, 0.8102], ["Ti", "4e", 0.3066, 0.6101, 0.1883], ["F", "4e", 0.0219, 0.7162, 0.2506], ["F", "4e", 0.1085, 0.5396, 0.6272], ["F", "4e", 0.1254, 0.0544, 0.6263], ["F", "4e", 0.2443, 0.6908, 0.0019], ["F", "4e", 0.3768, 0.0499, 0.3743], ["F", "4e", 0.3913, 0.545, 0.3694], ["F", "4e", 0.4721, 0.715, 0.7486]], "relaxed_in": "r²SCAN+U (U = 1.4 eV on Ti)", "starting_structure": "a calculated one from the Materials Project"}, "values": {"gap_slope_with_pressure_meV_per_GPa": -1.2, "gap_slope_with_log_volume_eV": 0.07, "least_direct_gap_slope_with_log_volume_eV": 0.02, "log_moment_slope_with_log_volume": -0.02, "hydrostatic_bulk_modulus_GPa": 61.3}, "ground_state": {"method": "r²SCAN+U", "program": "dft", "energy_above_hull_meV_per_atom": 1, "band_gap_eV": 2.11, "magnetic_order": "ferromagnetic", "kind_of_order_is_decided_in_this_method": false}, "notes_on_the_results": {"notes": ["With 2% less and more volume (steps of 0.02 in ln V), and the shape and atoms relaxed, in the same magnetic order, the pressure changes by +1.30 and −1.15 GPa, which is a bulk modulus of 61.3 GPa. Each 1% of volume changes a by 0.39%, b by 0.32% and c by 0.30%, and the angles too.", "The r²SCAN+U gap changes by −2 meV when squeezed and by +1 meV when stretched, so dE/d ln V is 0.07 eV and dE/dP is −1.2 meV per GPa.", "The least direct gap changes by −1 meV when squeezed and by 0 meV when stretched, so its dE/d ln V is 0.02 eV and its dE/dP is −0.4 meV per GPa.", "The integral of the spin density's size, which is 0.11 μB per atom, changes by +0.02% when squeezed and by −0.04% when stretched, so d ln m/d ln V is −0.02. The net moment doesn't change.", "A slope of under 1 eV in the volume is within the method's error, so even its sign is unsure.", "The remaining notes are on the crystal's structure and ground state.", "The magnetic order is undecided, since the lowest states are too close to rank with confidence.", "The gap depends on the order: in r²SCAN+U and on the same k-points, another state, with opposed spins and no net moment, has a gap that is 0.07 eV wider."]}, "run_times": {"this_property": ["r²SCAN+U relaxation in a fixed cell, 7 runs (40 atoms, 84 k-points, spin-polarised): from 1.9 min (3 steps) to 3.8 min (5 steps) on 16 vCPUs, summing to 19 min.", "r²SCAN+U single point with band energies, 3 runs (40 atoms, 84 k-points, bands at 75 k-points, spin-polarised): 64 to 79 s each on 16 vCPUs (AMD EPYC), summing to 3.5 min.", "Together these used 6.1 vCPU-hours."]}}